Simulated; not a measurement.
{"title": "Bi(CH₃)₃(g) → Bi(CH₃)₂* + CH₃*, at the two atoms of one dimer (bare As and bare As) on GaAs(001)-c(4×4)β", "sort": "dissociative adsorption", "process": "epitaxy on GaAs from the vapour, or its doping, pretreatment or contamination", "equation": "Bi(CH₃)₃(g) → Bi(CH₃)₂* + CH₃*", "surface": "GaAs(001)-c(4×4)β: blocks of three As dimers on a whole layer of As. It is clean. The site is the two atoms of one dimer (As and As), which are bare. That dimer is the middle one of its block. In the equation, * marks a group on the surface.", "molecules": ["trimethylbismuth"], "series": [{"series": "dissociative adsorption, as the reaction changes (crystal: GaAs; face: (001)-c(4×4)β; cover of the other sites: none; at the two atoms of one dimer (bare As and bare As))", "what_changes": "the reaction", "here": "Bi(CH₃)₃(g) → Bi(CH₃)₂* + CH₃*"}, {"series": "dissociative adsorption, as the face changes (reaction: Bi(CH₃)₃(g) → Bi(CH₃)₂* + CH₃*; crystal: GaAs; cover of the other sites: none)", "what_changes": "the face", "here": "(001)-c(4×4)β, at the two atoms of one dimer (bare As and bare As)"}], "method": {"slab": "The slab has 8 atomic layers, and was built at the bulk's r²SCAN+rVV10 lattice constants. Its lowest two layers are held, as is the underside's ending of H on three dangling bonds in four. The top's reconstruction and cover were chosen, and weren't tested against others. For this record DFT relaxed all but the 28 held atoms of the slab's 74 (Ga₂₄As₃₈H₁₂), in a periodic cell of 11.30 by 11.30 Å at 90° (1.28 nm²) that is 30 Å high.", "dft": "Plane-wave PAW DFT in our DFT code, with a cutoff of 510 eV (around which the plane waves fade out), a 2×2 mesh of k-points shifted from Γ by 0.5 and 0.5 of a step, Gaussian smearing of 0.02 eV and a dipole correction. Each gas is one molecule in a box, at the same cutoff. Structures were converged on r²SCAN+rVV10's own forces, to 0.03 eV/Å unless a doubt says otherwise, by our optimiser, in which a learned potential only chooses the next point. Each energy is then a single point with a search for lower electronic states, magnetic ones included. The values in HSE06-D3(BJ), rev-vdW-DF2 and RPBE are such single points on r²SCAN+rVV10's structures, and not those methods' own minima or saddles. RPBE has no dispersion term, so can put a state that dispersion binds, as it does a large adsorbed molecule, far too high.", "search": "Paths were searched with the potential PET-MAD (PET-MAD-S 1.6, learned from r²SCAN without spin), with D3(BJ) added. From 2 choices of reacting atoms it relaxed 152 poses with the bonds half made, tried to climb from 24 of them to saddles, and drove the bonds from 26 other starts, and found 8 paths, repeats included. One of the lowest paths was then tried in DFT. Each saddle has a negative curvature in DFT, and was followed down on both sides. A lower path, or another reaction altogether, may exist. Any barrier between the gas and the path's start wasn't searched for in DFT. For the adsorbed gas, DFT also began from a like step's form, with this step's elements put in and relaxed on a learned potential.", "zero_point_terms": "They are harmonic, from the vibrations of 19 atoms at and around the reacting bonds, with all the others held. Each is for r²SCAN+rVV10's own states, and needn't suit a method whose value is between others.", "warnings": "The optimiser's points go through the program's interface for dynamics, which can warn of a trajectory's energy whenever the search jumps to an unrelated structure. A real change of electronic state at a given structure shows against its single point, and is then listed as a doubt."}, "known_errors": ["This sort of step missed our check against measurements. Against 3 measured activation energies of hydrides' and HCl's sticking on Si(001) and Ge(001), with zero-point terms added and the lowest of our mechanisms for each, r²SCAN+rVV10 was off by 0.33 eV on average (98% of their mean size), and too low in each. On the same structures the error was 0.26 eV (77%) in HSE06-D3(BJ), 0.21 eV (62%) in rev-vdW-DF2, 0.19 eV (57%) in RPBE. An apparent activation energy of sticking is only a rough measure of the saddle's energy from the gas.", "In 94 random steps of this kind, a second search with two to four times the tries found a path more than 0.1 eV lower, or one with no barrier, in 6, where barriers averaged 1.0 eV. Six slower ones hadn't ended, and neither search can find a mechanism that wasn't among its routes.", "On our structures, mostly of non-metals, VASP's single points repeated 133 of r²SCAN+rVV10's barriers to 0.008 eV on average (1% of their mean size), and 159 reaction energies to 0.012 eV (1%). A finer k-mesh moved such values by under 0.01 eV on average (under 1%), and by 0.17 eV at most.", "Energies are electronic ones, extrapolated to no smearing, with no zero-point, thermal or entropy terms and no spin–orbit coupling. They hold for this slab and coverage, and the slab's size wasn't varied for this case."], "reacting_bonds": {"site_and_mechanism": "Bi(CH₃)₂ goes to a surface As atom and CH₃ to the other", "bonds_to_form": ["Bi75–As6", "C76–As4"], "bonds_to_break": ["Bi75–C76"], "bonds_free_to_break_or_stay": ["As4–As6"]}, "outcome": "One saddle was found on the path.", "values": [{"quantity": "barrier", "definition": "The energy of the saddle less that of the adsorbed complex. The path itself starts 0.20 eV above the latter, and no barrier between those two was calculated.", "eV": {"r²SCAN+rVV10": 2.07, "HSE06-D3(BJ)": 2.28, "rev-vdW-DF2": 1.95, "RPBE": 1.98}, "agreement": "The slab's 3 methods with dispersion span 0.33 eV, or 16% of r²SCAN+rVV10's value.", "zero_point_term_to_add_eV": {"r²SCAN+rVV10": -0.06}}, {"quantity": "saddle's energy from the gas", "definition": "The energy of the saddle less that of the reactants apart. It's negative where the saddle lies below the gas's level.", "eV": {"r²SCAN+rVV10": 1.48, "HSE06-D3(BJ)": 1.36, "rev-vdW-DF2": 1.43, "RPBE": 2.28}, "agreement": "The slab's 3 methods with dispersion agree on the sign, and span 0.12 eV, or 8% of r²SCAN+rVV10's value. RPBE, without dispersion, has the same sign as r²SCAN+rVV10.", "zero_point_term_to_add_eV": {"r²SCAN+rVV10": -0.04}}, {"quantity": "reverse barrier", "definition": "The energy of the saddle less that of the path's end.", "eV": {"r²SCAN+rVV10": 2.37, "HSE06-D3(BJ)": 2.59, "rev-vdW-DF2": 2.12, "RPBE": 2.09}, "agreement": "The slab's 3 methods with dispersion span 0.47 eV, or 20% of r²SCAN+rVV10's value.", "zero_point_term_to_add_eV": {"r²SCAN+rVV10": -0.1}}, {"quantity": "largest rise", "definition": "Each method's own largest rise from one state to a later one, between the reactants and the products, among the states that it calculated. In r²SCAN+rVV10 it's from the adsorbed complex to the saddle.", "eV": {"r²SCAN+rVV10": 2.07, "HSE06-D3(BJ)": 2.28, "rev-vdW-DF2": 1.95, "RPBE": 2.28}, "agreement": "The slab's 3 methods with dispersion span 0.33 eV, or 16% of r²SCAN+rVV10's value.", "zero_point_term_to_add_eV": {"r²SCAN+rVV10": -0.06}}, {"quantity": "adsorption energy", "definition": "The energy of the adsorbed complex less that of the reactants apart. It's negative where the gas binds, before it reacts. Only places near the reacting sites were searched.", "eV": {"r²SCAN+rVV10": -0.59, "HSE06-D3(BJ)": -0.92, "rev-vdW-DF2": -0.52, "RPBE": 0.3}, "agreement": "The slab's 3 methods with dispersion agree on the sign, and span 0.40 eV, or 68% of r²SCAN+rVV10's value. RPBE, without dispersion, has the opposite sign to r²SCAN+rVV10.", "zero_point_term_to_add_eV": {"r²SCAN+rVV10": 0.01}}, {"quantity": "reaction energy", "definition": "The energy of the path's end less that of the reactants apart. It's negative where the step releases energy. The product is the minimum in which this path ends, and may not be the lowest.", "eV": {"r²SCAN+rVV10": -0.89, "HSE06-D3(BJ)": -1.23, "rev-vdW-DF2": -0.69, "RPBE": 0.19}, "agreement": "The slab's 3 methods with dispersion agree on the sign, and span 0.54 eV, or 61% of r²SCAN+rVV10's value. RPBE, without dispersion, has the opposite sign to r²SCAN+rVV10.", "zero_point_term_to_add_eV": {"r²SCAN+rVV10": 0.05}}, {"quantity": "reaction energy to the lowest product found", "definition": "The same equation's energy, to the lowest product of a separate search over sites and conformers, which a learned potential proposed and DFT relaxed. No path to that product was calculated. This case's series take this value. Its route or site, before it relaxed: Bi(CH₃)₂ goes to a surface As atom and CH₃ to the other. In it As4 is bonded to As11, As10 and Bi75; As6 is bonded to C76, As12 and As14; Bi75 is bonded to C84, C80 and As4; C76 is bonded to H79, H77, H78 and As6.", "eV": {"r²SCAN+rVV10": -1.1, "HSE06-D3(BJ)": -1.5, "rev-vdW-DF2": -0.91, "RPBE": 0.04}, "agreement": "The slab's 3 methods with dispersion agree on the sign, and span 0.59 eV, or 54% of r²SCAN+rVV10's value. RPBE, without dispersion, has the opposite sign to r²SCAN+rVV10."}], "rate_constants": {"about": "log₁₀ of rates in s⁻¹ over one saddle at one site, by harmonic transition-state theory. Each takes its method's energies, and r²SCAN+rVV10's quantum vibrations of the atoms that the zero-point terms cover, with those under 50 cm⁻¹ raised to that. The spread is that of the methods with dispersion. It isn't the whole error, since tunnelling, other paths, anharmonic motion and the other atoms' entropy are left out. None is given where a barrier is too low for the theory, or from a molecule that the method binds by under 3kT. They haven't been checked against measurements, and aren't rates of growth or etching.", "tables": [{"of": "From the gas over the saddle. It's for a free site and an ideal gas at 1 Torr, and holds while adsorbed molecules mostly desorb again. None is given where they would mostly fill the site.", "rates": [{"celsius": 400, "log10_per_second": {"r²SCAN+rVV10": -9.5, "HSE06-D3(BJ)": -8.6, "rev-vdW-DF2": -9.1, "RPBE": -15.5}, "spread_in_decades": 0.9}, {"celsius": 550, "log10_per_second": {"r²SCAN+rVV10": -7.3, "HSE06-D3(BJ)": -6.6, "rev-vdW-DF2": -7.0, "RPBE": -12.2}, "spread_in_decades": 0.7}, {"celsius": 700, "log10_per_second": {"r²SCAN+rVV10": -5.8, "HSE06-D3(BJ)": -5.2, "rev-vdW-DF2": -5.5, "RPBE": -10.0}, "spread_in_decades": 0.6}]}, {"of": "From the adsorbed complex over the saddle. The molecule can desorb instead, so this doesn't rank gases by how readily they react.", "rates": [{"celsius": 400, "log10_per_second": {"r²SCAN+rVV10": -1.8, "HSE06-D3(BJ)": -3.4, "rev-vdW-DF2": -0.9, "RPBE": null}, "spread_in_decades": 2.5}, {"celsius": 550, "log10_per_second": {"r²SCAN+rVV10": 1.0, "HSE06-D3(BJ)": -0.3, "rev-vdW-DF2": 1.7, "RPBE": null}, "spread_in_decades": 2.0}, {"celsius": 700, "log10_per_second": {"r²SCAN+rVV10": 2.9, "HSE06-D3(BJ)": 1.8, "rev-vdW-DF2": 3.6, "RPBE": null}, "spread_in_decades": 1.8}]}, {"of": "Backwards from the path's end over the saddle.", "rates": [{"celsius": 400, "log10_per_second": {"r²SCAN+rVV10": -3.0, "HSE06-D3(BJ)": -4.7, "rev-vdW-DF2": -1.1, "RPBE": -0.9}, "spread_in_decades": 3.6}, {"celsius": 550, "log10_per_second": {"r²SCAN+rVV10": 0.2, "HSE06-D3(BJ)": -1.2, "rev-vdW-DF2": 1.7, "RPBE": 1.9}, "spread_in_decades": 2.9}, {"celsius": 700, "log10_per_second": {"r²SCAN+rVV10": 2.4, "HSE06-D3(BJ)": 1.2, "rev-vdW-DF2": 3.7, "RPBE": 3.8}, "spread_in_decades": 2.5}]}]}, "states": {"about": "All of these are r²SCAN+rVV10's, unless a key names another method. An atom's number is its place in the cell, and a bonded neighbour is any atom within about 1.3 times the sum of the covalent radii, which at a saddle can be a mere contact. Energies count from the surface before the step, with any arriving gas far away. An imaginary wavenumber is from DFT's curvature along a direction that the optimiser's model gave, so its size is a lower limit. Bader's charges are left out where their basins were doubtful, and on a slab with covalent bonds between like atoms, where their signs can mislead. Löwdin's are on another scale, and are too positive by the electrons that their orbitals miss, as their mean shows. Atoms' moments are Hirshfeld's. A slab's gap and edges are those of the whole thin slab at its k-points, surface states and underside included, so they aren't the material's own. Those points omit Γ, so they can overstate even the slab's gap, and serve only to compare states. Where a molecule has no bound empty level, its LUMO is a state of its box. The dipole is the whole cell's, and is positive where its positive end is on top.", "in_order": [{"state": "the surface before the step", "is": "a minimum", "lengths_Å": {"As4–As6": 2.57}, "bonded_neighbours_Å": {"As4": "As10 2.50, As11 2.50, As6 2.57", "As6": "As12 2.50, As14 2.50, As4 2.57"}, "loewdin_charges_e": {"As4": 0.08, "As6": 0.08, "mean of all atoms": 0.03}, "gap_eV": {"r²SCAN+rVV10": 1.23, "HSE06-D3(BJ)": 1.66}, "band_edges_from_the_vacuum_eV": {"r²SCAN+rVV10": {"highest_filled": -5.29, "lowest_empty": -4.06}, "HSE06-D3(BJ)": {"highest_filled": -5.5, "lowest_empty": -3.84}}, "dipole_e_Å": -0.42}, {"state": "the arriving gas", "is": "a molecule of BiC₃H₉", "lengths_Å": {"Bi75–C76": 2.26}, "bonded_neighbours_Å": {"Bi75": "C84 2.26, C80 2.26, C76 2.26", "C76": "H78 1.09, H79 1.09, H77 1.09, Bi75 2.26"}, "loewdin_charges_e": {"Bi75": 0.74, "C76": -0.7, "mean of all atoms": 0.03}, "homo_lumo_gap_eV": {"r²SCAN+rVV10": 5.47, "HSE06-D3(BJ)": 5.72}}, {"state": "the adsorbed complex", "is": "a minimum off the path, the lowest that was found with the gas whole, which may lie at another site", "energy_eV": -0.59, "lengths_Å": {"Bi75–C76": 2.27, "Bi75–As6": 3.43, "Bi75–As13": 3.67}, "bonded_neighbours_Å": {"As6": "As12 2.50, As14 2.50, As4 2.59", "As13": "Ga21 2.45, Ga15 2.45, As5 2.47", "Bi75": "C84 2.27, C76 2.27, C80 2.27", "C76": "H79 1.09, H78 1.09, H77 1.09, Bi75 2.27"}, "loewdin_charges_e": {"As6": 0.08, "As13": -0.1, "Bi75": 0.74, "C76": -0.69, "mean of all atoms": 0.03}, "gap_eV": {"r²SCAN+rVV10": 1.23, "HSE06-D3(BJ)": 1.68}, "dipole_e_Å": -0.39}, {"state": "the path's start", "is": "a minimum", "energy_eV": -0.39, "lengths_Å": {"Bi75–As6": 5.38, "C76–As4": 3.6, "Bi75–C76": 2.27, "As4–As6": 2.56}, "bonded_neighbours_Å": {"As4": "As11 2.50, As10 2.50, As6 2.56", "As6": "As12 2.50, As14 2.50, As4 2.56", "Bi75": "C80 2.26, C84 2.27, C76 2.27", "C76": "H78 1.09, H77 1.09, H79 1.09, Bi75 2.27"}, "loewdin_charges_e": {"As4": 0.08, "As6": 0.07, "Bi75": 0.72, "C76": -0.69, "mean of all atoms": 0.03}, "gap_eV": {"r²SCAN+rVV10": 1.21, "HSE06-D3(BJ)": 1.65}, "dipole_e_Å": -0.32}, {"state": "the saddle", "is": "a saddle", "energy_eV": 1.48, "lengths_Å": {"Bi75–As6": 5.07, "C76–As4": 2.3, "Bi75–C76": 2.83, "As4–As6": 3.02}, "angles_deg": {"C76–Bi75–As6": 77, "As4–As6–Bi75": 39, "Bi75–C76–As4": 81, "As6–As4–C76": 159}, "imaginary_wavenumber_per_cm": 524, "bonded_neighbours_Å": {"As4": "C76 2.30, As11 2.50, As10 2.53, As6 3.02, Bi75 3.34", "As6": "As14 2.46, As12 2.46, As4 3.02", "Bi75": "C80 2.25, C84 2.27, C76 2.83, As4 3.34", "C76": "H77 1.09, H78 1.09, H79 1.09, As4 2.30, Bi75 2.83"}, "loewdin_charges_e": {"As4": 0.2, "As6": -0.08, "Bi75": 0.74, "C76": -0.61, "mean of all atoms": 0.03}, "moments_muB": {"cell": 0.0, "Bi75": -0.4, "As6": 0.27, "C76": 0.12}, "gap_eV": {"r²SCAN+rVV10": 0.49, "HSE06-D3(BJ)": 0.69}, "dipole_e_Å": 0.16}, {"state": "the path's end", "is": "a minimum", "energy_eV": -0.89, "lengths_Å": {"Bi75–As6": 2.76, "C76–As4": 1.97, "Bi75–C76": 4.57, "As4–As6": 4.24}, "bonded_neighbours_Å": {"As4": "C76 1.97, As10 2.47, As11 2.49", "As6": "As14 2.48, As12 2.50, Bi75 2.76", "Bi75": "C80 2.27, C84 2.28, As6 2.76", "C76": "H79 1.09, H77 1.09, H78 1.09, As4 1.97"}, "loewdin_charges_e": {"As4": 0.26, "As6": -0.02, "Bi75": 0.64, "C76": -0.61, "mean of all atoms": 0.03}, "gap_eV": {"r²SCAN+rVV10": 1.33, "HSE06-D3(BJ)": 1.78}, "dipole_e_Å": 0.06}]}, "structures": {"about": "Positions in Å of the reacting groups and the atoms that hold them, with the vacuum along +z. The slab is periodic in its plane, so two bonded atoms may be printed a cell apart. The minima and saddles are r²SCAN+rVV10's.", "the path's start": "As4 6.23 6.22 16.72; As6 8.04 8.04 16.72; As10 7.18 4.41 15.27; As11 4.41 7.18 15.30; As12 9.81 7.06 15.27; As14 7.06 9.82 15.27; Bi75 4.31 5.80 19.90; C76 4.55 3.82 18.81; H77 5.59 3.48 18.86; H78 3.90 3.09 19.28; H79 4.26 3.96 17.78; C80 2.22 6.05 19.08; H81 1.70 5.10 19.20; H82 1.70 6.85 19.61; H83 2.29 6.30 18.02; C84 3.56 4.81 21.80; H85 2.75 4.13 21.54; H86 4.38 4.26 22.26; H87 3.20 5.57 22.49", "the saddle": "As4 6.04 6.03 16.83; As6 8.17 8.18 16.77; As10 7.15 4.38 15.26; As11 4.39 7.15 15.32; As12 9.81 7.12 15.28; As14 7.11 9.83 15.28; Bi75 4.19 6.68 19.54; C76 4.51 4.55 17.70; H77 5.02 3.97 18.46; H78 3.44 4.67 17.89; H79 4.57 4.03 16.74; C80 1.94 6.52 19.48; H81 1.68 5.52 19.11; H82 1.57 6.64 20.49; H83 1.53 7.28 18.82; C84 4.32 4.96 21.01; H85 3.71 4.14 20.63; H86 5.36 4.64 21.11; H87 3.94 5.29 21.97", "the path's end": "As4 6.00 5.92 16.73; As6 8.91 8.99 16.68; As10 7.12 4.29 15.25; As11 4.35 7.11 15.29; As12 9.84 7.09 15.34; As14 7.10 9.92 15.26; Bi75 7.31 8.34 18.83; C76 4.77 4.72 17.70; H77 5.38 4.04 18.30; H78 4.16 5.35 18.36; H79 4.12 4.15 17.04; C80 8.73 6.77 19.64; H81 9.76 7.11 19.52; H82 8.50 6.63 20.70; H83 8.59 5.83 19.11; C84 8.39 10.02 19.94; H85 9.46 9.88 19.85; H86 8.10 10.97 19.51; H87 8.09 9.98 20.99"}, "run_times": ["relaxations with the learned potential PET-MAD and D3(BJ) (74 atoms): 26 s on 8 vCPUs (AMD EPYC).", "search for the step's paths with the learned potential PET-MAD and D3(BJ) (87 atoms): 4,088 s on 16 vCPUs (AMD EPYC).", "r²SCAN+rVV10 relaxation in our DFT code, with the learned potential PET-MAD choosing the steps, 8 runs (74 to 87 atoms): 59 to 475 s each on 16 vCPUs (AMD EPYC, AMD EPYC 9755, Intel Xeon).", "r²SCAN+rVV10 single point in our DFT code, with a search for lower electronic states, 18 runs (74 to 87 atoms): 150 to 708 s each on 16 vCPUs (AMD EPYC, AMD EPYC 9755, Intel Xeon, Intel Xeon 6975P-C).", "r²SCAN+rVV10 relaxation of a molecule in our DFT code, with the learned potential PET-MAD choosing the steps (13 atoms): 34 s on 8 vCPUs (AMD EPYC).", "r²SCAN+rVV10 single point of a molecule in our DFT code, with a search for lower electronic states (13 atoms): 39 s on 8 vCPUs (AMD EPYC).", "r²SCAN+rVV10 search for saddles and their ends in our DFT code, with the learned potential PET-MAD choosing the steps, 3 runs (87 atoms): 1,665 to 4,487 s each on 16 vCPUs (AMD EPYC, AMD EPYC 9755, Intel Xeon).", "search for the lowest product with the learned potential PET-MAD and D3(BJ) (87 atoms): 326 s on 16 vCPUs (AMD EPYC).", "rev-vdW-DF2 single point in our DFT code, with a search for lower electronic states, 2 runs (74 to 87 atoms): 109 to 118 s each on 16 vCPUs (AMD EPYC).", "RPBE single point in our DFT code, with a search for lower electronic states, 2 runs (74 to 87 atoms): 70 to 162 s each on 16 vCPUs (AMD EPYC, AMD EPYC 9755).", "HSE06-D3(BJ) single point in our DFT code, with a search for lower electronic states (87 atoms): 28 s on one H100.", "ωB97M-V single point in our DFT code, with a search for lower electronic states (87 atoms): 80 s on one H100.", "rev-vdW-DF2 single point of a molecule in our DFT code, with a search for lower electronic states (13 atoms): 27 s on 8 vCPUs (Intel Xeon).", "RPBE single point of a molecule in our DFT code, with a search for lower electronic states (13 atoms): 18 s on 8 vCPUs (Intel Xeon).", "HSE06-D3(BJ) single point of a molecule in our DFT code, with a search for lower electronic states (13 atoms): 29 s on 8 vCPUs (AMD EPYC 9755).", "HSE06-D3(BJ) single point in our DFT code, with a search for lower electronic states (74 atoms): 862 s on 16 vCPUs (AMD EPYC).", "rev-vdW-DF2 single points on 4 structures in our DFT code, with a search for lower electronic states (87 atoms): 1,811 s on 16 vCPUs (AMD EPYC 9755).", "RPBE single points on 4 structures in our DFT code, with a search for lower electronic states (87 atoms): 1,133 s on 16 vCPUs (AMD EPYC 9755).", "HSE06-D3(BJ) single points on 4 structures in our DFT code, with a search for lower electronic states (87 atoms): 108 s on one H100.", "r²SCAN+rVV10 force constants by finite differences in our DFT code, 7 runs (74 to 87 atoms): 1,008 to 12,167 s each on 16 vCPUs (AMD EPYC 9755, Intel Xeon, Intel Xeon 6975P-C).", "r²SCAN+rVV10 force constants by finite differences in our DFT code (13 atoms): 532 s on 8 vCPUs (Intel Xeon).", "search for paths from the adsorbed complex with the learned potential PET-MAD and D3(BJ) (87 atoms): 2,651 s on 8 vCPUs (AMD EPYC 9755).", "r²SCAN+rVV10 search for a saddle in our DFT code, with the learned potential PET-MAD choosing the steps (87 atoms): 3,643 s on 16 vCPUs (AMD EPYC 9755).", "rev-vdW-DF2 single points on 3 structures in our DFT code, with a search for lower electronic states (87 atoms): 1,043 s on 16 vCPUs (AMD EPYC 9755).", "RPBE single points on 3 structures in our DFT code, with a search for lower electronic states (87 atoms): 709 s on 16 vCPUs (AMD EPYC 9755).", "HSE06-D3(BJ) single points on 3 structures in our DFT code, with a search for lower electronic states (87 atoms): 77 s on one H100."]}